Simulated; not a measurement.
{"what": "The passage of one Ni atom through graphene with a single C vacancy, at 2% biaxial tension.", "series": ["Metals through graphene with a single C vacancy, at 2% biaxial tension (the metal changes)", "Ni through graphene with a single C vacancy, under biaxial tension (the strain changes)"], "method": "Plane-wave PAW DFT in our DFT code, with a smooth cutoff about 480 eV, Gaussian smearing of 0.05 eV, a dipole correction and a search for lower electronic states at each minimum and top. Structures, and every value that names no other method, are from r²SCAN+rVV10 on a shifted 2×2 k-mesh, at its own lattice constant. The values of HSE06+rVV10, rev-vdW-DF2, RPBE are single points at those structures, and not their own minima or saddles. HSE06's rVV10 has our DFT code's own fitted damping. RPBE has no dispersion. Each value under energies includes the change that r²SCAN+rVV10 gave on a shifted 4×4 k-mesh. The periodic cell is neutral, with one guest, and the sheet free-standing, with no substrate, metal film or field. Energies are static, with no zero-point or thermal terms, and with collinear spin and no spin–orbit coupling.", "search": "The learned potential PET-MAD-S 1.6 proposed the structures: it dropped the atom on up to ten spots of each face (or of one, where they're alike) and put it at 16 random places in the sheet, all within 2.3 Å of the defect's middle, and relaxed 9 ways through, of which 1 had its minima relaxed in DFT. The minima and tops given here were then relaxed in r²SCAN+rVV10, with every atom free and the cell fixed, the tops by a climbing elastic band. The atom was also dropped into the widest channel in r²SCAN+rVV10 itself. The path is the lowest over all those hops, which may be joined through copies by symmetry. Hops that looked far lower than the highest weren't climbed. No path was tried on which the atom stays behind in place of one of the sheet's, so a lower route may exist.", "lab_check": "The barriers are unchecked, as we found no measured one for a metal's passage through a known opening. Against related measurements, mostly on supported sheets or bulk crystals, r²SCAN+rVV10 missed two of our marks. Taking a top under the free atom's energy plus 0.3 eV as passable, it gave 4 of 5 reported outcomes (3 of them inferred with DFT's help), but not the only one that was blocked, Au at bilayer silica. For K on graphene it gave a binding 46% (0.46 eV) stronger, and a height just over 7% lower, than those on graphite, against marks of 25% and 7%. It met our marks on 6 bond lengths in graphene's holes (1.2% off on average; 4 are EXAFS fits of N-doped carbon powders) and on adatoms' sites and magnetism (5 of 6 right, but not Co's site).", "known_errors": "The search can miss a lower path or minimum. A second one, with other random starts and twice the effort, moved 5 of 58 random cases' barriers by over 0.1 eV: one down by 0.4 eV (53%), and four up by 8 to 14%. Another learned potential led DFT to a barrier over 0.1 eV lower in 2 of 27 (by 4 to 5%), and to such a deeper minimum in 1 of 28 (by 7% of its binding). Cells about twice as large moved 10 barriers by 0.05 eV on average (1.5% of their mean, but 45% of the smallest), and their binding energies by up to 7%, though the cases that depend most on the k-mesh weren't among them. In 4 cases VASP, on the same structures, differed by up to 0.02 eV in the barrier (at most 8%) and up to 0.13 eV in the binding energy (29% of that one).", "definitions": "A minimum counts if the guest has pulled none of the sheet's atoms from its place and lies within 3.1 Å of the defect's axis, or else only where no other was found. A landing is the lowest such one that an atom dropped from that side relaxed into, which can lie within the sheet, or at which the proposed paths stopped at over 0.5 Å from the middle on that side, if the way from there has the same top. A barrier is the path's top over that landing, so it leaves out the energy to get away again afterwards. The binding energy is the free atom's and the empty sheet's, less that of the deepest minimum that counts, which needn't lie on the path. A height is over the sheet's middle plane, as that lies about the atom. The solid metal is fcc Ni.", "empty_sheet": {"cell": "C71", "unstrained_lattice_constant_A": 2.455, "faces_are_alike": true, "widest_straight_channel_radius_to_the_nuclei_A": 1.55, "buckling_A": 0.01, "cell_moment_muB": {"r²SCAN+rVV10": 2.0, "HSE06+rVV10": 2.0, "rev-vdW-DF2": 2.0, "RPBE": 2.0}, "work_function_of_the_upper_face_eV": 4.54, "about": "This is the lowest form that was found from starts near the plain cut. One whose atoms have hopped to other sites could be lower.", "largest_move_as_the_opening_relaxed_A": 0.15}, "free_atom_moment_muB": {"r²SCAN+rVV10": 2.0, "HSE06+rVV10": 2.0, "rev-vdW-DF2": 2.0, "RPBE": 2.0}, "outcome": "In r²SCAN+rVV10 the opening holds the atom 5.6 eV more tightly than the perfect sheet does, so getting away costs more than passing.", "energies": {"barrier_from_above_eV": {"r²SCAN+rVV10": 1.55, "HSE06+rVV10": 1.72, "rev-vdW-DF2": 1.53, "RPBE": 1.64}, "binding_energy_eV": {"r²SCAN+rVV10": 7.06, "HSE06+rVV10": 6.37, "rev-vdW-DF2": 7.28, "RPBE": 6.43}, "top_over_the_free_atom_eV": {"r²SCAN+rVV10": -5.51, "HSE06+rVV10": -4.65, "rev-vdW-DF2": -5.75, "RPBE": -4.79}, "deepest_minimum_over_the_solid_metal_eV": {"r²SCAN+rVV10": -2.21}, "top_over_the_solid_metal_eV": {"r²SCAN+rVV10": -0.66}, "deepest_minimum_over_an_adatom_on_the_perfect_sheet_eV": {"r²SCAN+rVV10": -5.63, "HSE06+rVV10": -5.58, "rev-vdW-DF2": -5.56, "RPBE": -5.46}, "top_over_an_adatom_on_the_perfect_sheet_eV": {"r²SCAN+rVV10": -4.08, "HSE06+rVV10": -3.87, "rev-vdW-DF2": -4.03, "RPBE": -3.81}}, "agreement": {"barrier_from_above": "The 4 functionals span 0.19 eV (12% of r²SCAN+rVV10's value), and agree on the sign.", "binding_energy": "The 4 functionals span 0.91 eV (13% of r²SCAN+rVV10's value), and agree on the sign.", "top_over_the_free_atom": "The 4 functionals span 1.10 eV (20% of r²SCAN+rVV10's value), and agree on the sign."}, "rates": {"about": "log₁₀ of the passages a second of an atom at the upper landing, by Arrhenius's law with an assumed, and not calculated, attempt frequency of 10¹³ per second. It leaves out getting away on the far side, and the atom's leaving by easier ways.", "at_100_C": {"r²SCAN+rVV10": -7.9, "HSE06+rVV10": -10.2, "rev-vdW-DF2": -7.7, "RPBE": -9.1, "spread_in_decades": 2.6}, "at_400_C": {"r²SCAN+rVV10": 1.4, "HSE06+rVV10": 0.1, "rev-vdW-DF2": 1.5, "RPBE": 0.7, "spread_in_decades": 1.4}}, "landing_from_above": {"height_A": 0.91, "nearest_neighbours_A": {"C": [1.78, 1.78, 1.78]}, "guest_hirshfeld_moment_muB": 0.0, "guest_bader_charge_e": 0.58, "largest_move_of_a_sheet_atom_A": 0.19, "cell_moment_muB": {"r²SCAN+rVV10": 0.0, "HSE06+rVV10": 0.0, "rev-vdW-DF2": 0.0, "RPBE": 0.0}, "work_function_of_the_upper_face_eV": 4.19}, "top_of_the_path": {"height_A": -0.0, "nearest_neighbours_A": {"C": [1.72, 1.72, 1.72]}, "guest_hirshfeld_moment_muB": 0.0, "guest_bader_charge_e": 0.55, "largest_move_of_a_sheet_atom_A": 0.46, "cell_moment_muB": {"r²SCAN+rVV10": 0.0, "HSE06+rVV10": 0.0, "rev-vdW-DF2": 0.0, "RPBE": 0.0}, "work_function_of_the_upper_face_eV": 4.51, "energy_of_bending_the_sheet_alone_eV": 0.85}, "path": {"about": "From above to below, in r²SCAN+rVV10, without the finer mesh. Energies count from the landing from above, and the images' include the smearing's entropy.", "steps": [{"minimum_eV": 0.0, "height_A": 0.91, "nearest_neighbours_A": {"C": [1.78, 1.78, 1.78]}}, {"hop": "climbed", "top_eV": 1.55, "images_height_A": [0.91, 0.74, -0.0, -0.73, -0.91], "images_eV": [0.0, 0.19, 1.55, 0.2, 0.0], "images_cell_moment_muB": [0, 0, 0, 0, 0]}, {"minimum_eV": 0.0, "height_A": -0.91, "nearest_neighbours_A": {"C": [1.78, 1.78, 1.78]}}], "crosses_this_far_from_the_axis_A": 0.1}, "structures": {"about": "Cartesian positions in Å, from r²SCAN+rVV10, of the guest and of 24 of the sheet's atoms about its way.", "cell": [[15.023, 0.0, 0.0], [-7.512, 13.01, 0.0], [0.0, 0.0, 14.0]], "empty": ["C 1.31 -0.76 0.00", "C -1.23 2.18 0.00", "C 0.05 1.59 0.00", "C -1.24 3.63 0.00", "C 1.23 -2.16 0.00", "C 2.50 -2.89 0.00", "C 2.49 0.01 0.00", "C 3.75 -0.72 0.00", "C 1.28 2.21 0.00", "C 2.52 1.47 0.00", "C 0.01 4.36 0.00", "C 1.27 3.66 0.00", "C 3.75 -2.16 0.00", "C 3.76 2.17 0.00", "C -3.77 -0.74 0.00", "C -3.77 -2.18 0.00", "C -2.53 -2.93 0.00", "C -2.50 -0.02 0.00", "C -1.35 -0.83 0.00", "C -3.74 2.16 0.00", "C -2.49 1.44 0.00", "C 0.00 -4.34 0.00", "C -1.28 -2.21 0.00", "C -0.01 -2.92 0.00"], "landing_from_above": ["Ni 0.00 0.00 0.99", "C 1.37 -0.79 0.18", "C -1.27 2.20 0.06", "C 0.00 1.59 0.17", "C -1.26 3.64 0.01", "C 1.27 -2.20 0.07", "C 2.52 -2.91 0.01", "C 2.54 0.00 0.07", "C 3.78 -0.73 0.01", "C 1.27 2.20 0.06", "C 2.52 1.46 0.04", "C 0.00 4.35 0.00", "C 1.26 3.64 0.01", "C 3.77 -2.18 0.00", "C 3.76 2.17 0.00", "C -3.78 -0.73 0.01", "C -3.77 -2.18 0.00", "C -2.52 -2.91 0.01", "C -2.54 0.00 0.07", "C -1.37 -0.79 0.18", "C -3.76 2.17 0.00", "C -2.52 1.46 0.04", "C 0.00 -4.35 0.00", "C -1.27 -2.20 0.07", "C 0.00 -2.91 0.04"], "top_of_the_path": ["Ni 0.07 0.04 0.00", "C 1.46 -0.88 0.42", "C -1.29 2.25 -0.19", "C -0.03 1.71 -0.42", "C -1.28 3.68 -0.08", "C 1.31 -2.25 0.18", "C 2.55 -2.95 0.08", "C 2.57 -0.02 0.17", "C 3.81 -0.74 0.08", "C 1.27 2.23 -0.17", "C 2.51 1.45 0.00", "C 0.00 4.38 -0.07", "C 1.26 3.67 -0.08", "C 3.79 -2.19 0.07", "C 3.75 2.17 0.00", "C -3.80 -0.73 -0.01", "C -3.77 -2.18 0.00", "C -2.53 -2.93 0.01", "C -2.56 0.00 -0.02", "C -1.41 -0.81 0.00", "C -3.77 2.18 -0.04", "C -2.53 1.47 -0.10", "C 0.00 -4.35 0.04", "C -1.28 -2.22 0.01", "C 0.01 -2.92 0.09"]}, "run_times": ["relaxation with r²SCAN+rVV10 in our DFT code (2 atoms): 4 s on 8 vCPUs (AMD EPYC).", "starting structures, relaxed by the learned potential PET-MAD-S 1.6 (71 atoms): 61 s on 4 vCPUs (AMD EPYC).", "r²SCAN+rVV10 relaxations in our DFT code, with searches for lower electronic states, 17 runs (71 to 72 atoms): 140 to 906 s each on 16 vCPUs (AMD EPYC, Intel Xeon).", "a search for resting places and paths, by the learned potential PET-MAD-S 1.6 (72 atoms): 273 s on 8 vCPUs (AMD EPYC).", "r²SCAN+rVV10 climbing elastic band in our DFT code, with a search for lower electronic states at its top (72 atoms): 572 s on 16 vCPUs (AMD EPYC).", "single points in our DFT code, with searches for lower electronic states, by r²SCAN+rVV10, rev-vdW-DF2, RPBE, 4 runs (1 to 72 atoms): 107 to 1,692 s each on 16 vCPUs (AMD EPYC, Intel Xeon).", "HSE06+rVV10 single point in our DFT code, started from r²SCAN+rVV10's, with searches for lower electronic states, 3 runs (71 to 72 atoms): 37 to 61 s each on one H100.", "single points in our DFT code, with searches for lower electronic states, by r²SCAN+rVV10 (71 atoms): 257 s on 16 vCPUs (AMD EPYC).", "HSE06+rVV10 single point in our DFT code, started from r²SCAN+rVV10's, with searches for lower electronic states (1 atoms): 30 s on one H200.", "r²SCAN+rVV10 relaxation of the solid metal in our DFT code (1 atoms): 8 s on 8 vCPUs (AMD EPYC)."]}